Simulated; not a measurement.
{"formula": "Gd3(BO3)S3", "space_group": "P-1", "property": "Mössbauer parameters", "of": {"nucleus": "155Gd"}, "method": {"name": "r²SCAN", "program": "dft", "known_error": "In our tests its isomer shifts missed 17 measured ones by 0.02 mm/s on average, of a range of 0.7."}, "notes": ["The parameters are for atoms at rest. Velocities are for the γ ray of 86.5 keV. The coupling is eQVzz, for the ground level's tabulated quadrupole moment Q of +1270 mb (Stone, IAEA, INDC(NDS)-0833, 2021). A site's number counts its element's sites in the structure's order.", "The isomer shift is against a source in SmPd₃, from the density at the nucleus by a straight line that is fitted to the measured shifts of 17 sites. Thirteen of those sites are in closely related silicides, and none is in an oxide. In our tests on three metals, Vzz was 0.4 to 1.6 times the measured one.", "Spin–orbit coupling is left out, which can move the gradients at and beside Gd. In our tests it moved some heavy elements' by next to nothing, and Bi's in Bi₂Se₃ by over half.", "The gradients are those of the magnetic state, whose order, uneven filling of the orbitals or slight distortion can give a site a gradient or an asymmetry that the structure's symmetry forbids.", "Where the asymmetry is near 1, the signs and Vzz's axis say little.", "The remaining notes are on the crystal's structure and ground state.", "The gap in r²SCAN is typically 20 to 30% too narrow, by our tests.", "r²SCAN can choose the wrong magnetic order, or give one to a crystal that really has none."], "caution": "The crystal's structure or ground state is in some doubt; see the notes after the results.", "structure": {"cell": {"a": 3.983, "b": 7.609, "c": 11.186, "alpha": 91.25, "beta": 91.24, "gamma": 90.49}, "sites": [["Gd", "2i", 0.2262, 0.2379, 0.006], ["Gd", "2i", 0.2294, 0.6298, 0.6771], ["Gd", "2i", 0.2639, 0.1397, 0.6477], ["B", "2i", 0.3912, 0.5602, 0.1478], ["O", "2i", 0.2654, 0.6297, 0.0442], ["O", "2i", 0.2776, 0.4014, 0.1882], ["O", "2i", 0.3216, 0.3638, 0.802], ["S", "2i", 0.2367, 0.6264, 0.4176], ["S", "2i", 0.252, 0.9413, 0.8602], ["S", "2i", 0.2533, 0.1158, 0.395]], "relaxed_in": "r²SCAN", "starting_structure": "a measured one from the Crystallography Open Database"}, "values": {"sites": {"Gd1": {"isomer_shift_mm_per_s": 0.54, "quadrupole_coupling_mm_per_s": 4.09, "Vzz_1e21_V_per_m2": 9.28, "asymmetry": 1.0}, "Gd2": {"isomer_shift_mm_per_s": 0.63, "quadrupole_coupling_mm_per_s": 4.32, "Vzz_1e21_V_per_m2": 9.81, "asymmetry": 0.77, "Vzz_axis": "at 86° to its shortest bond (to O)"}, "Gd3": {"isomer_shift_mm_per_s": 0.53, "quadrupole_coupling_mm_per_s": -2.99, "Vzz_1e21_V_per_m2": -6.79, "asymmetry": 0.91, "Vzz_axis": "at 33° to its shortest bond (to O)"}}, "mean_isomer_shift_mm_per_s": 0.57}, "ground_state": {"method": "r²SCAN", "program": "dft", "energy_above_hull_meV_per_atom": 0, "magnetic_order": "antiferromagnetic", "kind_of_order_is_decided_in_this_method": false}, "notes_on_the_results": {"notes": ["At Gd1 the asymmetry is so near 1 that the quadrupole coupling and Vzz have no sign.", "No hyperfine field is given, since in our tests at Eu and Gd its contact part was 3 to 8 times the whole measured field.", "The remaining notes are on the crystal's structure and ground state.", "The magnetic order is undecided, since the lowest states are too close to rank with confidence.", "The gap depends on the order: in r²SCAN and on the same k-points, another state, with a net moment of 7.0 μB per formula unit, has a gap that is 0.21 eV narrower."]}, "run_times": {"this_property": ["r²SCAN single point with electric field gradients (20 atoms, 120 k-points, spin-polarised): 2.2 min on 16 vCPUs (AMD EPYC)."]}}